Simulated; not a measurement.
{"formula": "TaHSe2", "space_group": "R3m", "property": "effective masses", "method": {"name": "r²SCAN+rVV10 without spin–orbit coupling or phonons, as the bare bands' conductivity masses, averaged over each edge's carriers at 300 K", "program": "The DFT code and BoltzTraP2 26.3.1", "known_error": "In our tests against HSE06 with spin–orbit coupling, r²SCAN's mean masses were 8% off for the electrons of 12 semiconductors and 13% off for the holes of nine, which were mostly too light."}, "notes": ["A carrier's mass is the harmonic mean over directions.", "The distance to the next band is the least at one k-point, among the states within 0.1 eV of the edge.", "Spin–orbit coupling on its heavy atoms can change the masses markedly.", "Coordinates of k are in the reciprocal axes of the conventional cell.", "The remaining notes are on the crystal's structure and ground state.", "The gap in r²SCAN+rVV10 is typically 20 to 30% too narrow, by our tests.", "With spin–orbit coupling a gap in r²SCAN+rVV10 is usually too narrow, so it needn't be nearer the real one than the gap without."], "values": {"electron_mass_mₑ": 0.62, "electron_masses_by_direction_mₑ": {"in the ab plane": 0.66, "along c": 0.54}, "electron_density_of_states_mass_mₑ": 2.0, "effective_density_of_conduction_states_at_300_K_per_cm3": 6.9e+19, "conduction_bottom_at": "near k = (0.18, 0.18, 0)", "distance_to_the_next_conduction_band_eV": 0.79, "hole_mass_mₑ": 0.92, "hole_masses_by_direction_mₑ": {"in the ab plane": 0.81, "along c": 1.3}, "hole_density_of_states_mass_mₑ": 2.5, "effective_density_of_valence_states_at_300_K_per_cm3": 1e+20, "valence_top_at": "near k = (0.03, 0.03, 1.5)", "distance_to_the_next_valence_band_eV": 0.56}, "structure": {"cell": {"a": 3.421, "c": 20.108}, "sites": [["Ta", "3a", 0, 0, 0], ["H", "3a", 0, 0, 0.3331], ["Se", "3a", 0, 0, 0.5798], ["Se", "3a", 0, 0, 0.7534]], "relaxed_in": "r²SCAN+rVV10", "starting_structure": "a calculated one from the Alexandria database"}, "ground_state": {"method": "r²SCAN+rVV10", "program": "dft", "energy_above_hull_meV_per_atom": 0, "magnetic_order": "none"}, "run_times": {"this_property": ["r²SCAN+rVV10 single point with band energies, 7 runs (4 atoms, 196 k-points): from 4 s (bands at 2 k-points) to 12 s (bands at 320 k-points) on 4 vCPUs, summing to 51 s.", "BoltzTraP2, band interpolation and Boltzmann transport (4 atoms, 2 bands, 587 irreducible k-points): 43 s on 4 vCPUs (AMD EPYC).", "Together these used 6.3 vCPU-minutes."]}}